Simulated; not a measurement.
{"material": "amorphous SiO₂/largely crystalline HfO₂ with an oxide layer of 50% Eu and 50% Rb", "family": "dipole layers between amorphous silica and largely crystalline hafnia", "design": {"dopant": "Eu", "codopant": "Rb", "share": 50}, "added_cations_1e14_per_cm2": {"Eu": 3.63, "Rb": 3.63}, "method": "Learned potentials made this structure. NEP89 quenched the two films, and PET-MAD relaxed them, and then, with every mass set to 25 u, melted the middle of the stack at 5000 K, held it at 3200 K for 4.5 ps, cooled it to 1400 K in 9 ps and then to 100 K, and relaxed it. r²SCAN in VASP at 420 eV (PAW, Γ point, dipole correction) then relaxed it for up to 12 steps, towards 0.12 eV/Å. Atoms tagged 0 stayed where the potentials put them, and those tagged 2 moved as one body. A threshold shift is the vacuum step of a blank, which is the same stack with a layer of HfO₂, less this stack's. The learned potential is poor for open 4f shells, so it melted Y in place of Eu, and only the DFT relaxation tells the two apart. There Eu is trivalent, with its 4f electrons held in the core, so their levels are left out of the gap. Our DFT code has no PAW file of Eu, Gd or Yb with 4f in the core, so VASP calculated these cells. The undoped ones are our DFT code's.", "check_against_measurements": "This method missed its check: for six elements, differences between mean shifts were 0.32 V off, where 0.25 was allowed and predicting no change gives 0.44. That supports a large change's direction, and not its size. The other quantities are unchecked. No measured shift was compared for Eu. No measured shift was compared for Rb.", "limits": "There is no silicon channel, gate metal or fixed charge, and the layer was put at the interface by hand. The potentials have no explicit long-range electrostatics. PET-MAD's energies favour large dipoles more than r²SCAN's do, so it probably exaggerates differences between layers. The slab's free faces can set its gap. The melt's height is fixed by an assumed volume for each oxide, which the added thickness mostly repeats.", "note": "This is one small glass. Its step scatters from glass to glass by 0.6 to 1.2 V, depending on the layer, so only the mean of many is a prediction. A state's shares are of its weight inside VASP's PAW spheres, and another division would give other shares.", "zero_of_the_shifts": "The blank only adds HfO₂ to HfO₂, which should shift nothing, yet its vacuum step lies 0.26 ± 0.05 V from that of the stack with no layer, for an unknown cause. So the zero of these shifts is unsure by about that much, and those from the blank were mostly more negative than the measured ones.", "threshold_shift_of_all_cells_V": {"mean": -1.35, "standard_error": 0.097, "cells": 124, "mean_from_the_stack_with_no_layer": -1.085}, "r2SCAN": {"vacuum_step_hafnia_less_silica_eV": -2.646, "slab_gap_eV": 2.657, "highest_filled_state_shares": {"Si": 0.01, "O": 0.97, "Hf": 0.0, "Eu": 0.01, "Rb": 0.0}, "lowest_empty_state_shares": {"Si": 0.0, "O": 0.15, "Hf": 0.85, "Eu": 0.0, "Rb": 0.0}, "threshold_shift_V": 0.794, "largest_force_left_eV_per_angstrom": 1.078, "dopants": {"Eu": {"effective_coordination_number": 4.94, "oxygen_bond_angstrom": 2.275, "share_of_its_oxygens_on_Si": 0.53, "share_of_its_oxygens_on_Hf": 0.47}, "Rb": {"effective_coordination_number": 4.22, "oxygen_bond_angstrom": 2.934, "share_of_its_oxygens_on_Si": 1.0, "share_of_its_oxygens_on_Hf": 0.13}}, "Si_O_Si_bridges": 42, "oxygens_on_one_Si": 13, "O_O_bonds": 0}, "structure_from_the_learned_potentials": {"cell_angstrom": [10.5, 10.5, 29.0], "elements": "Si Si Si O O O O O Si O O O O O O O O O Si O Si O O O Si O O O O O Si O Si O O Si Si O Si Si Si O O O Si O O O Si O O Si O Si Si O O O O O O O O Si O O O Si Si O Si Si Hf O O Hf Hf O Hf O O O O O O Hf O Hf O Hf Hf O O Hf Hf O O O O Hf O O Hf O O O O Hf Hf Hf O Hf O O O O O Hf O O O O O Hf O Hf Hf O Hf O O O Hf O Hf O O O O O Hf O O O O Eu O Eu Rb Rb O Eu Rb Eu Rb O O O O O", "tags": "1010001100100101101101001010101101011000111101100110110100011001010110001221222122211212222212121222111211211122111121211121212211112222212111211111111111111111", "positions_angstrom": [[4.727, 8.163, 11.217], [5.356, 6.507, 5.746], [5.441, 1.713, 9.086], [4.18, 5.397, 5.585], [1.628, 4.806, 5.514], [1.114, 8.47, 7.68], [4.748, 2.771, 10.084], [4.778, 4.055, 12.317], [8.049, 5.33, 5.958], [6.78, 2.412, 8.411], [0.526, 2.19, 13.278], [6.089, 2.103, 5.894], [2.906, 4.525, 7.81], [2.603, 2.66, 11.861], [0.042, 10.028, 5.882], [7.465, 9.001, 15.389], [5.069, 6.771, 12.028], [6.75, 5.894, 5.153], [2.811, 5.623, 9.028], [5.528, 9.304, 12.026], [1.043, 8.726, 6.088], [5.371, 8.026, 9.727], [2.514, 9.02, 5.529], [9.442, 9.755, 8.214], [1.108, 1.764, 9.229], [4.476, 9.098, 7.432], [3.147, 8.477, 11.177], [7.927, 3.803, 6.467], [1.903, 0.123, 12.195], [8.487, 1.21, 6.663], [0.343, 4.586, 10.074], [2.462, 1.031, 9.483], [0.017, 8.71, 8.838], [0.085, 4.423, 11.619], [3.513, 2.834, 5.873], [1.302, 1.616, 11.963], [8.53, 9.022, 16.544], [0.571, 7.324, 5.428], [4.574, 1.642, 6.246], [4.758, 7.742, 8.266], [4.212, 2.673, 11.612], [0.258, 1.545, 10.697], [5.948, 0.482, 10.012], [4.944, 1.387, 12.29], [0.358, 5.767, 5.867], [1.002, 3.394, 9.233], [0.697, 9.061, 10.29], [5.62, 6.753, 7.329], [9.351, 6.058, 8.393], [1.361, 5.828, 9.737], [9.296, 4.883, 9.488], [4.083, 9.208, 5.852], [3.778, 5.295, 10.292], [4.046, 5.476, 11.891], [9.804, 0.37, 7.086], [9.568, 7.439, 9.181], [4.896, 7.964, 5.127], [0.142, 5.61, 7.488], [4.504, 1.344, 7.85], [7.455, 0.532, 12.301], [8.012, 2.332, 18.815], [0.369, 1.413, 7.79], [4.37, 0.25, 5.428], [8.063, 3.119, 17.295], [9.456, 5.36, 5.132], [1.117, 8.371, 12.928], [3.315, 7.041, 8.433], [1.694, 9.106, 11.604], [6.053, 0.316, 11.644], [8.207, 6.273, 7.279], [3.06, 4.377, 6.186], [7.349, 2.369, 6.875], [4.73, 5.623, 19.614], [9.854, 5.08, 23.817], [6.358, 7.887, 23.872], [8.223, 4.233, 19.887], [1.108, 9.038, 23.441], [9.856, 10.33, 23.818], [8.105, 3.787, 23.446], [9.449, 8.952, 19.92], [1.106, 7.568, 22.05], [1.104, 5.044, 21.859], [2.855, 5.08, 23.812], [10.078, 8.81, 15.984], [3.193, 9.111, 16.842], [2.856, 1.204, 22.342], [8.372, 7.587, 17.484], [8.108, 9.037, 23.445], [6.353, 2.637, 23.873], [6.355, 1.201, 22.347], [1.105, 3.788, 23.44], [8.104, 2.316, 22.059], [2.282, 3.821, 19.45], [2.857, 6.454, 22.342], [8.12, 7.533, 19.45], [4.614, 10.293, 21.86], [5.864, 3.877, 19.536], [2.857, 7.89, 23.868], [4.611, 5.044, 21.861], [4.606, 3.788, 23.443], [1.332, 2.263, 17.562], [2.005, 0.481, 15.568], [2.799, 0.542, 17.389], [8.107, 7.567, 22.056], [6.864, 9.034, 19.782], [4.758, 0.228, 18.259], [8.105, 5.041, 21.862], [0.993, 5.398, 19.701], [1.096, 2.137, 19.565], [2.875, 7.509, 17.97], [4.608, 7.568, 22.054], [9.854, 1.202, 22.345], [2.873, 6.241, 20.248], [9.51, 6.135, 20.155], [0.798, 5.022, 17.762], [1.861, 3.769, 15.382], [8.105, 10.292, 21.863], [8.201, 0.203, 19.586], [6.355, 5.078, 23.819], [1.128, 0.032, 18.439], [1.876, 7.022, 16.223], [4.834, 7.58, 18.883], [1.104, 10.293, 21.858], [0.969, 9.313, 19.924], [9.859, 7.889, 23.868], [4.878, 9.519, 19.811], [4.61, 9.038, 23.443], [1.104, 2.317, 22.051], [2.488, 3.992, 17.232], [2.942, 8.963, 19.723], [6.311, 0.984, 20.18], [10.137, 3.679, 19.981], [6.357, 6.451, 22.346], [4.606, 2.318, 22.053], [9.855, 6.453, 22.344], [6.356, 10.328, 23.821], [2.857, 10.33, 23.811], [3.874, 2.436, 17.466], [2.854, 2.64, 23.866], [6.679, 6.207, 20.187], [5.585, 2.178, 18.529], [2.698, 1.203, 20.261], [9.856, 2.639, 23.87], [6.522, 2.803, 16.877], [8.269, 4.657, 17.902], [10.221, 6.432, 16.483], [9.079, 2.642, 16.204], [0.501, 2.061, 15.423], [8.224, 2.926, 11.293], [5.752, 6.897, 15.135], [3.813, 5.521, 17.77], [1.571, 8.836, 15.03], [6.348, 0.925, 14.829], [1.073, 4.755, 13.458], [8.7, 8.501, 12.636], [9.962, 1.003, 20.274], [1.017, 7.47, 18.895], [2.836, 5.767, 12.863], [10.062, 5.77, 14.576], [8.365, 10.24, 17.65]]}, "structure_after_r2SCAN": {"cell_angstrom": [10.5, 10.5, 29.0], "elements": "Si Si Si O O O O O Si O O O O O O O O O Si O Si O O O Si O O O O O Si O Si O O Si Si O Si Si Si O O O Si O O O Si O O Si O Si Si O O O O O O O O Si O O O Si Si O Si Si Hf O O Hf Hf O Hf O O O O O O Hf O Hf O Hf Hf O O Hf Hf O O O O Hf O O Hf O O O O Hf Hf Hf O Hf O O O O O Hf O O O O O Hf O Hf Hf O Hf O O O Hf O Hf O O O O O Hf O O O O Eu O Eu Rb Rb O Eu Rb Eu Rb O O O O O", "tags": "1010001100100101101101001010101101011000111101100110110100011001010110001221222122211212222212121222111211211122111121211121212211112222212111211111111111111111", "positions_angstrom": [[4.686, 8.079, 11.203], [5.356, 6.507, 5.746], [5.474, 1.698, 9.08], [4.18, 5.397, 5.585], [1.628, 4.806, 5.514], [1.114, 8.47, 7.68], [4.793, 2.744, 10.095], [4.816, 4.066, 12.344], [8.049, 5.33, 5.958], [6.78, 2.412, 8.411], [0.695, 1.774, 13.012], [6.089, 2.103, 5.894], [2.906, 4.525, 7.81], [2.769, 2.49, 11.954], [0.042, 10.028, 5.882], [7.714, 7.852, 15.271], [5.067, 6.719, 12.042], [6.75, 5.894, 5.153], [2.787, 5.627, 9.037], [5.337, 9.313, 11.988], [1.043, 8.726, 6.088], [5.381, 7.986, 9.731], [2.514, 9.02, 5.529], [9.442, 9.755, 8.214], [0.91, 1.818, 9.262], [4.476, 9.098, 7.432], [3.086, 8.17, 11.122], [7.927, 3.803, 6.467], [2.032, -0.148, 12.088], [8.487, 1.21, 6.663], [0.328, 4.609, 10.134], [2.268, 1.222, 9.834], [0.017, 8.71, 8.838], [0.196, 4.309, 11.667], [3.513, 2.834, 5.873], [1.514, 1.328, 11.563], [8.734, 7.801, 16.471], [0.571, 7.324, 5.428], [4.574, 1.642, 6.246], [4.758, 7.742, 8.266], [4.355, 2.641, 11.651], [0.052, 1.402, 10.609], [5.936, 0.415, 9.953], [5.233, 1.427, 12.288], [0.358, 5.767, 5.867], [0.886, 3.423, 9.201], [0.724, 9.019, 10.254], [5.62, 6.753, 7.329], [9.351, 6.058, 8.393], [1.331, 5.843, 9.73], [9.284, 4.953, 9.572], [4.083, 9.208, 5.852], [3.684, 5.252, 10.356], [4.005, 5.456, 11.947], [9.804, 0.37, 7.086], [9.547, 7.454, 9.163], [4.896, 7.964, 5.127], [0.142, 5.61, 7.488], [4.504, 1.344, 7.85], [7.559, 0.16, 12.168], [8.269, 1.034, 18.686], [0.369, 1.413, 7.79], [4.37, 0.25, 5.428], [8.35, 1.787, 17.14], [9.456, 5.36, 5.132], [0.977, 8.073, 12.805], [3.315, 7.041, 8.433], [1.679, 8.86, 11.592], [6.117, 0.206, 11.572], [8.207, 6.273, 7.279], [3.06, 4.377, 6.186], [7.349, 2.369, 6.875], [4.926, 4.301, 19.491], [10.046, 3.728, 23.679], [6.55, 6.535, 23.735], [8.444, 2.912, 19.743], [1.3, 7.686, 23.304], [10.048, 8.978, 23.68], [8.297, 2.435, 23.308], [9.636, 7.64, 19.795], [1.298, 6.216, 21.913], [1.297, 3.692, 21.721], [3.047, 3.728, 23.675], [10.308, 7.56, 16.058], [3.301, 7.789, 16.774], [3.048, -0.148, 22.205], [8.449, 6.384, 17.426], [8.3, 7.685, 23.308], [6.545, 1.285, 23.736], [6.547, -0.151, 22.21], [1.298, 2.436, 23.303], [8.296, 0.964, 21.922], [2.477, 2.468, 19.369], [3.049, 5.102, 22.205], [8.278, 6.251, 19.386], [4.806, 8.941, 21.722], [6.071, 2.566, 19.363], [3.049, 6.538, 23.73], [4.804, 3.692, 21.723], [4.798, 2.436, 23.306], [1.575, 0.942, 17.406], [2.255, -0.814, 15.398], [2.97, -0.76, 17.231], [8.299, 6.215, 21.919], [7.027, 7.74, 19.702], [4.935, -1.083, 18.137], [8.297, 3.689, 21.725], [1.192, 4.046, 19.6], [1.291, 0.812, 19.402], [3.043, 6.162, 17.85], [4.801, 6.216, 21.917], [10.046, -0.15, 22.208], [3.067, 4.906, 20.129], [9.693, 4.811, 20.024], [1.025, 3.657, 17.695], [2.166, 2.562, 15.267], [8.297, 8.94, 21.726], [8.394, -1.097, 19.49], [6.548, 3.726, 23.682], [1.325, -1.272, 18.322], [2.075, 5.616, 16.15], [5.009, 6.265, 18.774], [1.296, 8.941, 21.721], [1.153, 7.999, 19.782], [10.051, 6.538, 23.731], [5.041, 8.192, 19.665], [4.802, 7.686, 23.306], [1.296, 0.965, 21.914], [2.705, 2.667, 17.126], [3.115, 7.621, 19.645], [6.51, -0.287, 20.057], [10.34, 2.348, 19.872], [6.55, 5.1, 22.209], [4.799, 0.966, 21.916], [10.047, 5.101, 22.207], [6.549, 8.976, 23.684], [3.05, 8.978, 23.674], [4.109, 1.134, 17.34], [3.046, 1.288, 23.729], [6.862, 4.888, 20.085], [5.805, 0.862, 18.364], [2.869, -0.137, 20.15], [10.048, 1.288, 23.733], [6.806, 1.448, 16.736], [8.53, 3.342, 17.76], [10.334, 5.174, 16.584], [9.392, 1.384, 16.034], [0.791, 0.836, 15.005], [8.399, 2.745, 11.632], [6.141, 5.676, 14.882], [4.007, 4.19, 17.686], [1.73, 7.47, 14.85], [6.322, -0.388, 14.723], [1.361, 3.961, 13.501], [8.729, 8.1, 12.05], [10.171, -0.327, 20.159], [1.192, 6.138, 18.775], [2.861, 5.672, 13.047], [10.213, 4.81, 14.576], [8.538, 9.019, 17.571]]}, "run_times": ["melt and quench of 2 cells with the learned potential PET-MAD, 64 runs (160 atoms): 1,997 to 6,272 s each on 4 vCPUs (AMD EPYC, Intel Xeon).", "r²SCAN relaxation in VASP, 124 runs (160 atoms): 859 to 5,820 s each on 16 vCPUs (AMD EPYC, Intel Xeon).", "HSE06 single point in VASP, 4 runs (160 atoms): 1,174 to 1,704 s each on 16 vCPUs (AMD EPYC).", "r²SCAN relaxation in VASP, with no result as it passed its time limit: 24,004 s on 16 vCPUs (AMD EPYC)."]}